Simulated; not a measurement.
{"formula": "CsHgSbCl6", "space_group": "P312", "property": "Mössbauer parameters", "of": {"nucleus": "121Sb"}, "method": {"name": "r²SCAN+rVV10", "program": "dft", "known_error": "In our tests its isomer shifts missed 16 measured ones by 0.5 mm/s on average, and its quadrupole couplings missed 83 measured ones of various elements, three of them Sb's, by 10% in the median."}, "notes": ["The parameters are for atoms at rest. Velocities are for the γ ray of 37.13 keV. The coupling is eQVzz, for the ground level's tabulated quadrupole moment Q of −543 mb (Stone, IAEA, INDC(NDS)-0833, 2021).", "The isomer shift is against InSb, from the density at the nucleus by a straight line that is fitted to the measured shifts of 16 sites. In our tests that line put InSb itself at +0.47 mm/s, and not at zero. How well it ranks similar crystals hasn't been tested.", "Spin–orbit coupling is left out, which can move the gradients at and beside Hg and Sb. In our tests it moved some heavy elements' by next to nothing, and Bi's in Bi₂Se₃ by over half.", "The remaining notes are on the crystal's structure and ground state.", "The gap of a halide in r²SCAN+rVV10 is typically 25 to 35% too narrow, by our tests."], "values": {"sites": {"Sb": {"isomer_shift_mm_per_s": -10.88, "quadrupole_coupling_mm_per_s": 0.05, "Vzz_1e21_V_per_m2": -0.108, "asymmetry": 0, "Vzz_axis": "along c"}}}, "structure": {"cell": {"a": 6.931, "c": 7.56}, "sites": [["Cs", "1a", 0, 0, 0], ["Hg", "1d", "1/3", "2/3", 0.5], ["Sb", "1f", "2/3", "1/3", 0.5], ["Cl", "6l", 0.3765, 0.0013, 0.2951]], "relaxed_in": "r²SCAN+rVV10", "starting_structure": "a calculated one from the Alexandria database"}, "ground_state": {"method": "r²SCAN+rVV10", "program": "dft", "energy_above_hull_meV_per_atom": 76, "magnetic_order": "none"}, "notes_on_the_results": {"notes": ["By Löwdin's projections, Sb's valence shell holds 1.97 s and 1.91 p electrons, of which the p orbital along the axis of Vzz holds 0.63 electrons, and the two across it 0.64 each on average. These counts move charge from anions to cations, so they compare only between sites with like neighbours, and to about 0.03 electron. In our tests an imbalance of under 0.2 electron followed the gradient poorly. In a few test crystals an s electron was worth about −19 mm/s of shift, and a p electron +1."]}, "run_times": {"this_property": ["r²SCAN+rVV10 single point with electric field gradients (9 atoms, 150 k-points): 31 s on 4 vCPUs (Intel Xeon).", "r²SCAN+rVV10 single point (9 atoms, 150 k-points): 35 s on 4 vCPUs (Intel Xeon).", "Together these used 4.4 vCPU-minutes."]}}